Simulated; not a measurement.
{"formula": "Sr3In4Pb", "space_group": "Cmcm", "property": "plasma frequency and Fermi velocity", "method": {"name": "r²SCAN", "program": "The DFT code and BoltzTraP2 26.3.1", "known_error": "In our tests on 28 metals, its plasma frequencies missed the measured ones by 13% in the median and were mostly too high, most of all in the magnets Fe and FeSn, at 1.7 and 2.6 times the measured."}, "notes": ["BoltzTraP2 interpolated the bands from 1396 irreducible k-points. The sums over the Fermi surface are at 300 K, without spin–orbit coupling. The plasma frequency is Drude's, unscreened. All electrons are taken to have one mean free path λ, which isn't calculated. Correlations that make electrons heavier are left out."], "structure": {"cell": {"a": 5.126, "b": 11.876, "c": 16.624}, "sites": [["Sr", "4c", 0, 0.1365, 0.25], ["Sr", "8f", 0, 0.4071, 0.1079], ["In", "8f", 0, 0.115, 0.0347], ["In", "8f", 0, 0.2941, 0.5968], ["Pb", "4c", 0, 0.8438, 0.25]], "relaxed_in": "r²SCAN", "starting_structure": "a calculated one from the Materials Project"}, "values": {"plasma_frequency_eV": 1.79, "rms_fermi_velocity_1e5_m_per_s": 4.75, "resistivity_times_mean_free_path_1e-16_ohm_m2": 79.8, "lowest_plasma_frequency_eV": 1.32, "highest_plasma_frequency_eV": 2.31, "resistivity_times_mean_free_path_along_best_axis_1e-16_ohm_m2": 53.2, "resistivity_times_mean_free_path_along_worst_axis_1e-16_ohm_m2": 137}, "ground_state": {"method": "r²SCAN", "program": "dft", "energy_above_hull_meV_per_atom": 14, "magnetic_order": "none"}, "notes_on_the_results": {"notes": ["The plasma frequency is 2.31 eV along a, 1.60 along b and 1.32 along c, with a root mean square of 1.79. On their own k-mesh, these sums have 0.17 states per eV and atom at the Fermi level.", "The resistivity times λ is 53.2 × 10⁻¹⁶ Ω m² along a, 86.9 along b and 137 along c, with a harmonic mean of 79.8."]}, "run_times": {"this_property": ["r²SCAN single point with band energies, 9 runs (16 atoms, 96 k-points): from 18 s (bands at 42 k-points) to 2.7 min (bands at 1,396 k-points) on 16 vCPUs (AMD EPYC), summing to 9.7 min.", "BoltzTraP2, band interpolation and Boltzmann transport, 5 runs (16 atoms, 8 bands): from 2 s (42 irreducible k-points) to 12 s (1,396 irreducible k-points) on 4 vCPUs (AMD EPYC), summing to 24 s.", "Together these used 2.6 vCPU-hours."]}}